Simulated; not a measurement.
{"formula": "MnPt2Te6", "space_group": "C2/m", "property": "orbital make-up of the electronic states", "method": {"name": "r²SCAN+rVV10, with Löwdin's projections of the states", "program": "our DFT code", "known_error": "In our tests on 61 crystals, our DFT code and VASP agreed within 0.05 eV on a centre and 1 point on a share nine times in ten, but another choice of orbitals often changes a share by 10 to 60% of itself, and typically moves a centre by 0.1 eV, or by 0.3 for an early metal's d and 0.7 for a metal's p."}, "notes": ["Our DFT code projects the states on free atoms' orbitals, made orthogonal by Löwdin's method, and our own script averages over energy, so counts and shares are approximate.", "A shell's centre is the mean energy of the middle 80% of its filled states, over all its element's atoms, and its marks are the means around their 10% and 90% points. Its count includes its share of the bonds, so a formally empty shell has one too.", "Energies are from the Fermi level, and states are counted down to −12 eV, or −17 for Te 5s and Te 5p. A shell may have gaps between its marks, so its centre is a mean and needn't be a level. Weight in a distant band can pull a mark far out, and the centre too.", "Densities of states are of both spins, and are converged to about 5%, except beside narrow peaks and in dips. Those at the Fermi level are averaged over about 0.1 eV, so beside a steep edge they take in its tail.", "The rest of the states lies in shells that aren't named, such as most elements' outer s, or in no orbital, as between the atoms. Most metals' empty p shells aren't projected on, so their neighbours' counts and shares take in part of that weight.", "These states are calculated without spin–orbit coupling, which would split Pt 5d and Te 5p.", "The remaining notes are on the crystal's structure and ground state.", "r²SCAN+rVV10 can give a metal moments that are too large, or that the real one lacks, and can choose the wrong order."], "structure": {"cell": {"a": 12.263, "b": 3.958, "c": 10.942, "beta": 113.1}, "sites": [["Mn", "2a", 0, 0, 0], ["Pt", "4i", 0.3343, 0, 0.6663], ["Te", "4i", 0.0044, 0, 0.252], ["Te", "4i", 0.3253, 0, 0.4181], ["Te", "4i", 0.3353, 0, 0.9133]], "relaxed_in": "r²SCAN+rVV10", "starting_structure": "a calculated one from the Alexandria database"}, "values": {"filled_shells": {"Mn 3d": {"electrons_per_atom": 5.5, "centre_eV": -3.53, "lower_mark_eV": -4.7, "upper_mark_eV": -1.9}, "Pt 5d": {"electrons_per_atom": 8.8, "centre_eV": -4.24, "lower_mark_eV": -5.9, "upper_mark_eV": -2.3}, "Te 5s": {"electrons_per_atom": 1.9, "centre_eV": -11.62, "lower_mark_eV": -12.8, "upper_mark_eV": -7.3}, "Te 5p": {"electrons_per_atom": 4.2, "centre_eV": -3.24, "lower_mark_eV": -5.8, "upper_mark_eV": -0.9}}, "states_at_the_fermi_level_per_eV_per_atom": 0.28, "mean_states_per_eV_per_atom_in_ranges_from_the_fermi_level": {"−1.5 to 0 eV": 0.47, "−0.3 to 0 eV": 0.32, "0 to 0.3 eV": 0.32, "0 to 1.5 eV": 0.58}, "shares_at_the_fermi_level_percent": {"Te 5p": 77, "Mn 3d": 9, "Pt 5d": 8, "Te 5s": 2, "the rest": 4}, "states_at_the_fermi_level_per_eV_per_atom_of_its_element": {"Mn 3d": 0.23, "Pt 5d": 0.1, "Te 5s": 0.007, "Te 5p": 0.32}}, "ground_state": {"method": "r²SCAN+rVV10", "program": "our DFT code", "energy_above_hull_meV_per_atom": 35, "magnetic_order": "ferromagnetic"}, "notes_on_the_results": {"notes": ["Within 1.5 eV of the Fermi level the density of states, per eV and atom and averaged over about 0.1 eV, is highest (0.97) at the upper end of that range. Within 1.5 eV of the Fermi level it is lowest (0.28) at +0.05 eV.", "The remaining notes are on the crystal's structure and ground state.", "Spin–orbit coupling takes the ground state's density of states at the Fermi level from 0.28 to 0.34 per eV per atom."]}, "run_times": {"this_property": ["Our DFT code, r²SCAN+rVV10 single point with density of states (9 atoms, 10×10×10 k-mesh, 18×18×18 k-mesh for the density of states, spin-polarised): 5.0 min on 16 vCPUs (AMD EPYC)."]}}